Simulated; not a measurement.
{"title": "A matched pair for the selective deposition of HfO₂: HfCp₂Cl₂, with no inhibitor, on oxidised Co and on SiO₂", "precursor": "HfCp₂Cl₂ [dichlorobis(cyclopentadienyl)hafnium]", "series": ["Selective deposition: HfCp₂Cl₂ [dichlorobis(cyclopentadienyl)hafnium], with no inhibitor, on two surfaces. The first is each member in turn, and the second is amorphous SiO₂ with 4.1 OH per nm²", "Selective deposition: each precursor, with no inhibitor, on two surfaces. The first is wurtzite CoO(0001) with 5.7 bridging OH per nm² (a model of cobalt's native oxide), and the second is amorphous SiO₂ with 4.1 OH per nm²"], "method": "Plane-wave PAW DFT, on periodic slabs. Learned potentials quenched any glass and proposed the poses and paths, and r²SCAN+rVV10 refined the lowest, so it gives the structures, bond lengths and charges. The other functionals' energies are single points on those structures, with hybrids only where the slab has a gap. A lower pose or path may exist, and only a few sorts of first reaction were searched.", "known_errors": "Such calculations failed our test of whether they predict a measured selectivity. A kinetic rule, which we fixed beforehand, turned their energies into a call of growth on one surface, on the other, or with no selectivity. It was right for 22 of 50 published cases (44%), where always saying “no selectivity” is right for 25. Of the 25 selective cases it got 6 and had 3 backwards, and it called 9 of the other 25 selective. Where all the functionals agreed it was right for 19 of 38. On 24 further cases it got 11, as does that same guess. This tests the slabs, the energies and that rule together, and says nothing of any one energy's accuracy. The simpler comparisons of rates that are given here weren't tested themselves, and neither they nor the methods' agreement should be read as a forecast of whether or where a film grows. Each surface is one small, ideal patch, which is taken to stay as it is. A rate is that of the most reactive site that was found, however scarce, so a face with few such sites can seem as reactive as one with many. Steps, grain boundaries, dirt, later reactions, the precursor's decomposition in the gas and the growth of nuclei are left out, so a ratio of first steps' rates isn't a film's selectivity. This method's transition states missed our check against measurements: r²SCAN+rVV10 put 18 of 19, mostly of small molecules on silicon and metals, lower against the gas than experiments do, and was off by 0.38 eV on average (76% of their mean size, or 3.7 decades in a rate at 250 °C), and rev-vdW-DF2 by 0.30 eV (59%). A second check judged r²SCAN+rVV10's mean errors by pass marks that we fixed beforehand. Its measurements are mostly of small molecules, and its desorptions mostly of weakly bound ones, near 200 K. The 55 free-energy barriers to desorption from metals were 22% off, mostly too high, which passes, but is no better than guessing one value for all (rev-vdW-DF2 was 30% off, mostly too low, and misses). Without Au and Ag r²SCAN+rVV10's error is 32%, which would miss. The 31 on bare oxides and graphite were 18% off, which passes (rev-vdW-DF2 was 29% off, and misses). The 20 prefactors of desorption were 1.5 decades off, mostly too high, which only just passes, but is no better than guessing one value for all. The 16 free-energy barriers to a first reaction on metals were 26% off, mostly too low, which misses (rev-vdW-DF2 was 26% off, mostly too low, and misses). The 14 free-energy barriers to a layer's decomposition on metals were 51% off, mostly too high, which misses, and is no better than guessing one value for all (rev-vdW-DF2 was 50% off, and misses). The worst was four times too high, in a perfect layer that left its fragments no free site, and 3 more layers gave no value. The 10 chances that a precursor reacts at a collision were 4.2 decades off, too high in 8, which misses, and is no better than guessing one value for all (rev-vdW-DF2 was 4.0 decades off, too high in 8, and misses). About half of those references are our estimates from the dose that saturates a face, whereas the calculation is for its best site. The 12 chances that H₂ or CH₄ reacts at a collision with a metal were 1.6 decades off, too high in 12, which passes (rev-vdW-DF2 was 1.0 decades off, too high in 10, and passes). The 43 full layers' densities were 27% off, which misses. On metals the outcome was right for 42 of 43 molecules that react on heating, and 18 of 27 that leave whole, which misses. Another 5 of its slowest cases hadn't ended. No rate was checked for a precursor of Mo, Ru or Hf, on a native oxide, or for any precursor on a layer. On the cobalt oxide, rev-vdW-DF2 and optB88-vdW nearly close the slab's gap (to 0.1 and 0.2 eV, against 0.9 in r²SCAN+rVV10 and 2.6 in HSE06-D3(BJ)), so their values there deserve less trust. For two layers' loss by heat they put the products 0.4 to 1.1 eV (18 to 36%) below r²SCAN+rVV10's, where HSE06-D3(BJ) put them 0.3 eV above. The SiO₂ slab isn't in its lowest form. The values here count from the slab as it was prepared, unless they say otherwise.", "definitions": "Energies are electronic ones, in eV, with no zero-point term. A binding energy, a top and a reaction energy count from the surface and the molecule apart, and are negative where they lie lower. A reaction's top is its highest saddle, or what stands in for one, and its products may lie higher still. Its barrier is that top above the whole molecule's bound state, as it's given. No barrier was searched between that state and the gas or a path's start, so the desorption barrier is taken as the binding's size. A reaction's values are those of the site where its path was followed, and its product may lie lower at another. A table of the fastest reaction's rates takes each method's own fastest at each temperature. A star marks what is bound to the surface, and ·H a molecule or ligand that has taken up a hydrogen.", "rates": {"about": "Rates are by transition-state theory, from each named method's energies on r²SCAN+rVV10's structures, with a value for each temperature. The spread is the range of the methods' logarithms. rev-vdW-DF2 and optB88-vdW are close kin, so their agreement shows little. Gases are ideal, with their translation, rigid rotation, symmetry number and spin. Calculated vibrations are r²SCAN+rVV10's harmonic ones, of the whole molecule and of the surface's light atoms that it engages. A small imaginary one counts as real, and any under 50 cm⁻¹ is raised to that. Estimated vibrations come from a rule of ours, which turns a gas's rigid motions into soft vibrations and is fitted to calculated ones, so their prefactors are only typical ones. On 919 calculated states, most of them outside that fit, it misses the free energy's thermal part by 12% on average (about 13-fold in a rate at 280 °C), and by far more with bulky ligands, so it's shifted to match a like calculated state where there is one. Every site is taken to cover 0.2 nm², to match the calculated one, to ignore its neighbours and to trap each molecule that strikes it while it's empty. Desorption follows from that by detailed balance. “At once” marks a constant over kT/h, about 10¹³ s⁻¹, where this theory fails and no spread is given. A reaction's rate is how fast an unreacted site is converted for good, if that were its only reaction. A product can fall back until its by-product leaves, or until a further step uses it up, which is assumed to take a second. Only the time that a site spends unreacted is counted, so a rate can exceed that step's. The rate includes the wait for a molecule, so it can't exceed the collisions, and methods that all reach that limit may still differ on the barrier. Tunnelling, other conformers and a weakly bound molecule's free gliding are left out, so the spread isn't the whole error. These are single steps on an ideal face, and not rates of growth.", "celsius": [150, 250, 350], "pressures_Pa": {"precursor": 10}}, "surfaces": {"oxidised Co": {"is": "wurtzite CoO(0001) with 5.7 bridging OH per nm² (a model of cobalt's native oxide)", "note": "A real native oxide is disordered, has the metal beneath it, and is closer to Co(OH)₂ and rock-salt CoO, whose Co has six bonds. Wurtzite stands in for those because a rock-salt slab had several orbital states within about 0.1 eV, between which repeated runs differed. No Hubbard U is applied to Co.", "slab's_band_edges_from_the_vacuum_eV": {"r²SCAN+rVV10": {"highest_filled": -4.19, "lowest_empty": -3.25}, "HSE06-D3(BJ)": {"highest_filled": -5.26, "lowest_empty": -2.65}}}, "SiO₂": {"is": "amorphous SiO₂ with 4.1 OH per nm²", "note": "This is one patch of 1.5 nm² of one glass, whose sites differ from each other and from other patches'. It has strained small rings, and hollows about 5 Å deep.", "its_form_here": "These are the values of another form of the surface, 0.02 eV below the prepared one in r²SCAN+rVV10, to which it relaxed once a molecule was taken off.", "slab's_band_edges_from_the_vacuum_eV": {"r²SCAN+rVV10": {"highest_filled": -7.93, "lowest_empty": -1.73}, "HSE06-D3(BJ)": {"highest_filled": -8.87, "lowest_empty": -1.55}}}}, "precursor_on_the_clean_surfaces": {"oxidised Co": {"cell": "1.40 nm², 120 atoms before the gas, 1×1 k-points and 540 eV", "doubts": ["Some of these results are doubtful; see the notes after them."], "whole_molecule": {"held_by": "2 bonds between its Hf and the face's O, 2 bonds between its Cl and the face's Co and 1 hydrogen bond between its Cl and the face's H", "shortest_distances_Å": {"its Hf to the face's O": 2.04, "its Cl to the face's Co": 2.34, "its Cl to the face's H": 2.45}, "its_most_stretched_bond": "Hf–C, by 53%", "bader_charge_of_the_bound_molecule_e": -0.03, "binding_energy_eV": {"r²SCAN+rVV10": -1.85, "rev-vdW-DF2": -1.48, "optB88-vdW": -1.84, "HSE06-D3(BJ)": -1.98, "spread": "0.50 eV (27%)"}, "vibrations": "calculated"}, "fastest_reaction_by_r²SCAN+rVV10_at_250_C": {"equation": "O–H* + HfCp₂Cl₂ → O–Hf(C₅H₅)Cl₂* + CpH", "sort": "exchange of its C₅H₅ with the face's O–H", "lengths_at_its_top_Å": {"O–H, parting": 1.38, "H–C, forming": 1.28, "Hf–O, forming": 1.92}, "barrier_eV": {"r²SCAN+rVV10": 0.63, "rev-vdW-DF2": 0.55, "optB88-vdW": 0.55, "HSE06-D3(BJ)": 0.7, "spread": "0.15 eV (24%)"}, "reaction_energy_with_the_by_product_in_the_gas_eV": {"r²SCAN+rVV10": -1.78, "rev-vdW-DF2": -1.63, "optB88-vdW": -1.87, "HSE06-D3(BJ)": -1.85, "spread": "0.24 eV (13%)"}, "desorption_barrier_of_the_by_product_eV": {"r²SCAN+rVV10": 0.53, "rev-vdW-DF2": 0.44, "optB88-vdW": 0.58, "HSE06-D3(BJ)": 0.55, "spread": "0.14 eV (26%)"}, "vibrations": "calculated and estimated", "log10_prefactor_per_second_at_250_C": 13.0, "notes_on_the_results": {"doubts": ["A path with a saddle 0.43 eV lower was passed over, for its poorer product or its other stages."]}}, "other_reactions": [{"equation": "HfCp₂Cl₂ → Hf(C₅H₅)₂Cl* + Cl*", "doubts": ["Some of these results are doubtful; see the notes after them."], "notes_on_the_results": {"doubts": ["No barrier was found.", "At 250 °C its product mostly falls back.", "Its path starts from a shallow minimum 1.01 eV above the bound molecule in r²SCAN+rVV10, so a molecule that has settled needs at least that much."]}}, {"equation": "O–H* + HfCp₂Cl₂ → O–Hf(C₅H₅)₂Cl* + HCl", "doubts": ["Some of these results are doubtful; see the notes after them."], "r²SCAN+rVV10": {"reaction_energy_with_the_by_product_in_the_gas_eV": -0.24}, "notes_on_the_results": {"doubts": ["Another proposed path, which might be lower, came to nothing in DFT.", "Its saddle is very loose, or another motion's."]}}], "notes_on_the_results": {"doubts": ["The face has rearranged under the bound molecule, in that 2 of its Co–O bonds parted. The binding includes that, and no barrier to it was searched for.", "The bound molecule has a bond far longer than in the gas (Hf–C, by 53%), so it's only loosely called whole. Its binding, and the barriers that count from it, are those of a molecule that has already opened or partly come apart."]}}, "SiO₂": {"cell": "1.45 nm², 101 atoms before the gas, 1×1 k-points and 540 eV", "whole_molecule": {"held_by": "1 hydrogen bond between its Cl and the face's H", "shortest_distances_Å": {"its Cl to the face's H": 2.09}, "bader_charge_of_the_bound_molecule_e": 0.07, "binding_energy_eV": {"r²SCAN+rVV10": -1.31, "rev-vdW-DF2": -1.22, "optB88-vdW": -1.56, "HSE06-D3(BJ)": -1.51, "ωB97M-V": -1.39, "spread": "0.34 eV (26%)"}, "vibrations": "calculated", "desorption": {"log10_prefactor_per_second_at_250_C": 18.4, "log10_rate_constant_per_second": {"r²SCAN+rVV10": [4.0, 6.7, 8.6], "rev-vdW-DF2": [5.1, 7.6, 9.3], "optB88-vdW": [1.0, 4.3, 6.6], "HSE06-D3(BJ)": [1.6, 4.8, 7.0], "ωB97M-V": [3.0, 6.0, 7.9], "spread": [4.1, 3.3, 2.7]}}}, "fastest_reaction_by_r²SCAN+rVV10_at_250_C": {"equation": "O–H* + HfCp₂Cl₂ → O–Hf(C₅H₅)₂Cl* + HCl", "sort": "exchange of its Cl with the face's O–H", "lengths_at_its_top_Å": {"O–H, parting": 1.08, "H–Cl, forming": 1.72, "Hf–O, forming": 2.19}, "barrier_eV": {"r²SCAN+rVV10": 0.87, "rev-vdW-DF2": 0.93, "optB88-vdW": 1.03, "HSE06-D3(BJ)": 1.04, "ωB97M-V": 0.96, "spread": "0.17 eV (20%)"}, "reaction_energy_with_the_by_product_in_the_gas_eV": {"r²SCAN+rVV10": -0.23, "rev-vdW-DF2": -0.16, "optB88-vdW": -0.34, "HSE06-D3(BJ)": -0.26, "ωB97M-V": -0.26, "spread": "0.18 eV (78%)"}, "desorption_barrier_of_the_by_product_eV": {"r²SCAN+rVV10": 0.3, "rev-vdW-DF2": 0.26, "optB88-vdW": 0.33, "HSE06-D3(BJ)": 0.27, "ωB97M-V": 0.26, "spread": "0.07 eV (23%)"}, "vibrations": "calculated", "log10_prefactor_per_second_at_250_C": 11.3, "notes_on_the_results": {"doubts": ["A path with a saddle 0.41 eV lower was passed over, for its poorer product or its other stages."]}}, "other_reactions": [{"equation": "O–H* + HfCp₂Cl₂ → O–Hf(C₅H₅)Cl₂* + CpH", "r²SCAN+rVV10": {"reaction_energy_with_the_by_product_in_the_gas_eV": -0.76}, "notes_on_the_results": {"doubts": ["A neighbouring proton served, and at the path's end its group hasn't got the reacting group's own in return."]}}]}}, "comparison": {"about": "These are calculated steps on ideal slabs, and no forecast of whether or where a film grows, even where the methods agree. A rule that we built on such steps called 22 of 50 published cases of selective deposition rightly (44%), where always saying “no selectivity” gets 25. What follows comes from the same states as the rates above. The precursor's uptake is how often an empty site gains it for at least a second. Where the bound molecule stays that long, every collision is assumed to count, less any that a calculated saddle before that state turns back. Otherwise it's the collisions times the chance of its likeliest reaction that leaves its central atom there. It has a range where a product can fall back or carry that atom off, or where the whole molecule, if it ignored its neighbours, would fill most sites but leaves within a second, as the further step that uses that state up takes a second or no time. Where r²SCAN+rVV10 has a by-product leave within that second, its calculated exit is the further step, and gives no range.", "log10_of_the_precursor's_uptake_on_oxidised Co_over_that_on_SiO₂": {"r²SCAN+rVV10": ["0.0 to 2.0", 3.0, 3.6], "rev-vdW-DF2": [3.9, 4.5, 4.9], "optB88-vdW": ["0.0 to 1.1", 2.2, 3.0], "HSE06-D3(BJ)": ["0.0 to 1.8", 2.8, 3.5], "spread": [3.9, 2.3, 1.9]}, "at_250_C": "By r²SCAN+rVV10, on oxidised Co the precursor is taken up by reacting (O–H* + HfCp₂Cl₂ → O–Hf(C₅H₅)Cl₂* + CpH), at about 10^4 s⁻¹. On oxidised Co part of that reaction's way has no calculated top, so the rate may be too high. On SiO₂ the precursor is taken up by reacting (O–H* + HfCp₂Cl₂ → O–Hf(C₅H₅)₂Cl* + HCl), at about 10^1 s⁻¹. On SiO₂ that reaction may have an easier way than the one that is given, so the rate may be too low. Its calculated uptake is at least tenfold faster on oxidised Co by all 4 methods. It's over 1 s⁻¹ on both by r²SCAN+rVV10, optB88-vdW and HSE06-D3(BJ)."}, "run_times": {"about": "Measured hours of all the calculations that this pair draws on, most of which other records share. A card is a GPU.", "programs": ["dft", "dft", "PET-MAD-S 1.6.0", "PET-OMat-S 1.0.0", "simple-dftd3 1.7"], "r²SCAN+rVV10": {"core_hours": 2175.52, "card_hours": 0.38}, "rev-vdW-DF2": {"core_hours": 24.89}, "optB88-vdW": {"core_hours": 51.78}, "HSE06-D3(BJ)": {"core_hours": 146.71, "card_hours": 0.06}, "ωB97M-V": {"core_hours": 0.3, "card_hours": 0.12}, "searches, and other runs": {"core_hours": 222.88, "card_hours": 0.28}}}